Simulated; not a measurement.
{"formula": "NpSe2S", "space_group": "P2_1/m", "property": "relaxed structure and formation energy", "method": {"name": "r²SCAN+rVV10", "program": "dft", "known_error": "On compounds of Pa to Cm in our tests, with or without rVV10, it missed over 50 measured formation enthalpies by 0.07 to 0.08 eV per atom and 147 volumes by 2.2% on average."}, "notes": ["A learned potential took the relaxation's first steps, and DFT finished it. No distortion of lower symmetry was looked for, except any that an order of spins or orbitals brings, so the crystal may be unstable against one.", "The values with spin–orbit coupling rest on a further run, with no atom moved and the spins started along c. All the others leave it out. With Pa to Cm we haven't tested the coupling's effect on the formation energy against measurement, and it can differ much between functionals and between programs.", "The hull is built from a list of measured and predicted phases of these elements, in the same method. Most of those were relaxed by a learned potential and then loosely by DFT, which in a few left the potential's cell as it was.", "In our tests the cohesive energies of Th to Cm missed by up to 1 eV per atom.", "A label such as Se1 counts that element's sites, in the structure's order.", "The formation energy is relative to α-Np, trigonal Se and orthorhombic S₈.", "Our list of phases has no other structure of this formula, so none was compared.", "A partly filled 5f shell has several states in r²SCAN, and a calculation can end in one that is up to 0.1 eV per atom above the lowest, with another gap and another ranking of the magnetic orders.", "The moments on neptunium are the spins alone, without the orbital moment, which opposes the spin and is usually as large or larger. The real moments on neptunium, and their order, may be quite different, or they may vanish.", "Neptunium has no stable isotope, so this crystal is radioactive.", "With spin–orbit coupling a gap in r²SCAN+rVV10 is usually too narrow, so it needn't be nearer the real one than the gap without.", "r²SCAN+rVV10 can choose the wrong magnetic order, or give one to a crystal that really has none."], "caution": "Some of these results are doubtful; see the notes after them.", "structure": {"cell": {"a": 5.441, "b": 4.057, "c": 9.344, "beta": 97.33}, "sites": [["Np", "2e", 0.2186, 0.25, 0.3551], ["Se", "2e", 0.0467, 0.25, 0.8239], ["Se", "2e", 0.6222, 0.25, 0.8396], ["S", "2e", 0.7359, 0.25, 0.4446]], "relaxed_in": "r²SCAN+rVV10", "before_relaxation": {"source": "a guess, made by putting other elements into another crystal's structure, and relaxing or resizing it with learned potentials", "space_group": "P2_1/m", "cell": {"a": 5.469, "b": 4.022, "c": 9.806, "beta": 97.06}, "sites": [["Np", "2e", 0.2191, 0.25, 0.3602], ["Se", "2e", 0.0401, 0.25, 0.8164], ["Se", "2e", 0.6156, 0.25, 0.8248], ["S", "2e", 0.7375, 0.25, 0.4472]]}}, "values": {"formation_energy_eV_per_atom": -1.334, "energy_above_hull_meV_per_atom": 1, "cohesive_energy_eV_per_atom": 4.68, "band_gap_eV": 0.11, "gap_is_direct": false, "least_direct_gap_eV": 0.18, "density_g_per_cm3": 6.93, "volume_Å3_per_atom": 25.57, "magnetic_order": "antiferromagnetic", "kind_of_order_is_decided_in_this_method": false, "net_moment_μB_per_formula_unit": 0.0, "formation_energy_with_spin_orbit_eV_per_atom": -1.32, "band_gap_with_spin_orbit_eV": 0.0, "dimensions_of_bonding": 2, "is_polar": false, "nearest_neighbours_Å": {"Se–Se": 2.33, "Np–S": 2.75}, "neighbours": {"Np": "4 S (2 at 2.75, 1 at 2.83 and 1 at 2.86 Å) and 4 Se (2 at 2.89 and 2 at 2.93 Å)", "Se1": "1 Se at 2.33 Å and 2 Np at 2.89 Å", "Se2": "1 Se at 2.33 Å and 2 Np at 2.93 Å", "S": "4 Np (2 at 2.75, 1 at 2.83 and 1 at 2.86 Å)"}, "lowest_mixture_of_other_formulas": [{"formula": "NpSeS", "space_group": "Cmcm", "share_of_atoms": 0.75, "formation_energy_eV_per_atom": -1.779, "structure_is_from": "our own calculations"}, {"formula": "Se", "share_of_atoms": 0.25}], "energy_above_that_mixture_meV_per_atom": 1}, "notes_on_the_results": {"notes": ["Through its 4 Se and 4 S, Np shares faces with 2 Np, edges with 4 Np, and corners with 2 Np.", "The strongest bonds, judged by their lengths, form layers, and the shortest contact between those is Se–Se at 3.95 Å.", "The magnetic order is undecided, since the lowest states are too close to rank with confidence.", "Its gap is called direct or indirect in the zone of the magnetic cell, which is twice as large as the crystal's primitive cell and folds its bands. r²SCAN puts the filled 5f levels of neptunium too high and the empty ones too low, so the real gap may be much wider than r²SCAN's.", "With spin–orbit coupling it has no gap, as the valence and conduction bands touch."]}, "run_times": {"relaxation_and_ground_state": ["The learned potential PET-OMat, first guess at the structure, which DFT may not use (8 atoms): 12 s on 4 vCPUs (Intel Xeon).", "r²SCAN+rVV10 single point (8 atoms, 48 k-points, spin-polarised): 5.6 min on 4 vCPUs (Intel Xeon).", "r²SCAN+rVV10 single point, 15 runs (spin-polarised, light settings): from 23 s (8 atoms, 180 k-points) to 2.5 min (16 atoms, 98 k-points) on 16 vCPUs, summing to 15 min.", "r²SCAN+rVV10 single point (32 atoms, 48 k-points, spin-polarised, light settings): 12 min on 32 vCPUs (Intel Xeon).", "r²SCAN+rVV10 relaxation, 3 runs (spin-polarised): from 3.5 min (16 atoms, 224 k-points, 2 steps) to 7.2 min (8 atoms, 180 k-points, 11 steps) on 16 vCPUs (Intel Xeon), summing to 15 min.", "r²SCAN+rVV10 single point with band energies, 3 runs (16 atoms, spin-polarised): from 49 s (32 k-points, bands at 15 k-points) to 4.3 min (224 k-points, bands at 107 k-points) on 16 vCPUs (Intel Xeon), summing to 7.0 min.", "r²SCAN+rVV10+SOC single point with band energies (16 atoms, 32 k-points, bands at 15 k-points): 7.3 min on 16 vCPUs (Intel Xeon).", "Together these used 18 vCPU-hours."]}}